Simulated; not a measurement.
{"subject": "Segregation of Mg in place of Ir to the Σ3 (111)[1-10] symmetric tilt boundary of IrAl (CsCl type)", "series": ["Guests in place of Ir at the Σ3 (111)[1-10] symmetric tilt boundary of IrAl (CsCl type), in which the guest changes", "Mg in place of Ir at the grain boundaries of IrAl (CsCl type), in which the boundary changes"], "method": "Plane-wave PAW r²SCAN, at a cutoff of 570 eV, with no spin–orbit coupling, zero-point energy or entropy. The periodic cell has 128 sites and one guest for every 0.62 nm² of the boundary, 8.5 Å from its images. Its size is fixed, and its second boundary, whose atoms are held, is 14.5 Å away. The learned potential PET-MAD proposed forms at the boundary from 24 starts. r²SCAN relaxed 2 of those forms, mostly the likeliest to be lowest. The perfect crystal, in a cell of 128 sites, was searched likewise. Throughout, the perfect crystal included, the guest replaces one Ir atom. It may prefer another sort of site, which isn't compared here. A guest beside a vacancy wasn't tried, and a large one may lie lower there. Relaxations ran to 0.015 eV/Å, looser than the program's default, on 6 k-points with a Gaussian smearing of 0.25 eV. Each energy is a single point on 32 k-points, at a smearing of 0.15 eV, with a search for lower electronic states, extrapolated to no smearing. In those the program solves a few k-points and interpolates to the rest, which isn't its default, and the search's trials take a coarser mesh. The other cells' meshes are about as dense. The other methods are such single points on r²SCAN's lowest structures, scaled to their own volume of IrAl: PBEsol (330 eV, lengths × 0.9984) and RPBE (330 eV, lengths × 1.0128). Neighbours are an element's atoms up to 1.25 times as far as its nearest. A segregation energy is a form's energy less that of the guest's lowest form in the perfect crystal, so a negative one means that the boundary binds it. Whether the guest would dissolve or precipitate isn't tested.", "known_errors": "In our tests on 6 cases in conducting compounds, twice the area moved the lowest segregation energy by 0.03 eV on average (3% of the mean size, and at most 0.05 eV), and the change in the work of separation by 0.02 eV on average (2% of the mean size, and at most 0.03 eV). Harder searches on other potentials found a form over 0.05 eV lower, in the bulk or at the boundary, in 1 of 20 random cases, and on the faces in 1 of 20. The wider cells were of NiAl, RuAl and TiN, the searches were in those, ZrN and TaN, and neither had a silicide or an antisite. Perfect IrAl is barely stable against vacancies, and in r²SCAN slightly unstable. ", "lab_check": "Too few measurements could be compared to pass or fail our segregation energies in conducting compounds. Against the only one, a loosely measured free energy in NiAl, r²SCAN bound the guest too strongly, by 438% of the measured size.", "clean_boundary": {"method": "r²SCAN", "crystal": "CsCl type", "sigma": 3, "disorientation_deg": 60.0, "energy_J_m2": 1.556, "excess_volume_A": 0.63, "work_of_separation_J_m2": 3.53, "roomiest_hole_radius_A": 2.11, "roomiest_hole_radius_in_the_bulk_A": 1.67, "repeat_in_coincidence_cells": 1, "found_by": "A search of 949 trials on interatomic potentials, ranked by the learned PET-MAD, varied the grains' slide, the boundary's number of atoms and its repeat, at the crystal's composition. r²SCAN relaxed the lowest candidates, and this is the lowest of those that ended soundly, or the simplest that ties with it."}, "in_the_perfect_crystal": [{"form": "in place of Ir", "r²SCAN": {"site_without_the_guest": {"neighbours": "8 Al at a mean 2.59 Å and 6 Ir at a mean 2.99 Å", "Voronoi_volume_A3": 13.4}, "guest_to_neighbours_A": {"Al": [2.64, 2.64, 2.64, 2.64, 2.64, 2.64, 2.64, 2.64], "Ir": [2.97, 2.97, 2.97, 2.97, 2.97, 2.97]}, "guest_Voronoi_volume_A3": 13.8, "largest_move_of_the_host_A": 0.05, "guest_Bader_charge_e": 1.6}}], "at_the_boundary": [{"form": "in place of Ir, 1.3 Å from the plane (the roomiest site)", "such_places_per_nm2": 12.88, "r²SCAN": {"site_without_the_guest": {"neighbours": "7 Al at a mean 2.62 Å and 4 Ir at a mean 2.87 Å", "Voronoi_volume_A3": 14.3}, "guest_to_neighbours_A": {"Ir": [2.48, 2.91, 2.91, 2.91], "Al": [2.64, 2.72, 2.72, 2.72, 2.88, 2.88, 2.89]}, "guest_Voronoi_volume_A3": 16.0, "largest_move_of_the_host_A": 0.18, "guest_Bader_charge_e": 1.55, "segregation_energy_eV": -0.85}}, {"form": "in place of Ir, 3.0 Å from the plane (the tightest site)", "such_places_per_nm2": 12.88, "r²SCAN": {"site_without_the_guest": {"neighbours": "8 Al at a mean 2.65 Å and 6 Ir at a mean 2.97 Å", "Voronoi_volume_A3": 13.9}, "guest_to_neighbours_A": {"Al": [2.65, 2.65, 2.65, 2.71, 2.71, 2.71, 2.8, 2.88], "Ir": [2.82, 2.82, 2.82, 3.11, 3.12, 3.12]}, "guest_Voronoi_volume_A3": 14.7, "largest_move_of_the_host_A": 0.19, "guest_Bader_charge_e": 1.61, "segregation_energy_eV": -0.54}}], "lowest_form": {"segregation_energy_eV": {"r²SCAN": -0.85, "PBEsol": -0.82, "RPBE": -0.81}, "agreement": "The methods agree on the sign. In r²SCAN, PBEsol and RPBE the boundary binds the guest. They span 0.04 eV, or 5% of the largest."}, "cohesion": {"method": "The cell is parted at the weakest cut that was found for the clean boundary (others may be as weak) by 13 Å of vacuum, with a dipole correction, and relaxed. The change in the work of separation is the guest's energy on the faces less that in its lowest form at the boundary (Rice and Wang's measure), so a positive one strengthens it and a negative one embrittles it. This is ideal brittle parting, with no plasticity, and it matters only as far as the guest gathers there. r²SCAN relaxed 3 of the potential's forms on the faces.", "lab_check": "Too few measurements could be compared to pass or fail our changes to cohesion in conducting compounds. r²SCAN had the right sign for 0 of 2 guests that mechanical tests find to strengthen NiAl's boundaries, or for 2 of 2 with the guest left where the cut finds it. No other compound was checked.", "doubts": ["Some of these results are doubtful; see the notes after them."], "with_the_guest_in_its_lowest_form_on_or_just_under_either_face": {"form": "1.1 Å beyond the outermost plane of a face that ends in Ir, with one Ir site left empty 2.8 Å away", "r²SCAN": {"site_without_the_guest": {"neighbours": "4 Al at a mean 2.48 Å and 3 Ir at a mean 2.90 Å"}, "guest_off_that_site_A": 2.82, "guest_to_neighbours_A": {"Ir": [2.62, 2.62, 2.68], "Al": [2.86, 3.06, 3.06]}, "largest_move_of_the_host_A": 0.2, "guest_Bader_charge_e": 1.42, "change_in_work_function_eV": -0.8, "segregation_energy_eV": -3.64}, "change_in_work_of_separation_eV_per_guest": {"r²SCAN": -2.78, "PBEsol": -2.94, "RPBE": -2.46}, "at_this_coverage": {"r²SCAN": {"J_m2": -0.72, "percent_of_the_clean_work": -20.3}}, "agreement": "The methods agree on the sign. In r²SCAN, PBEsol and RPBE it lowers the work of separation of the boundary. They span 0.48 eV, or 16% of the largest."}, "with_the_guest_left_where_that_cut_finds_it": {"form": "in place of Ir, 0.3 Å beyond the outermost plane of a face that ends in Ir", "r²SCAN": {"site_without_the_guest": {"neighbours": "4 Al at a mean 2.48 Å and 3 Ir at a mean 2.90 Å"}, "guest_off_that_site_A": 0.34, "guest_to_neighbours_A": {"Al": [2.73, 2.75, 2.75, 2.75], "Ir": [2.96, 2.96, 2.96]}, "largest_move_of_the_host_A": 0.14, "guest_Bader_charge_e": 1.51, "change_in_work_function_eV": -0.65, "segregation_energy_eV": -2.78}, "change_in_work_of_separation_eV_per_guest": {"r²SCAN": -1.92, "PBEsol": -2.07, "RPBE": -1.68}, "at_this_coverage": {"r²SCAN": {"J_m2": -0.5, "percent_of_the_clean_work": -14.0}}, "agreement": "The methods agree on the sign. In r²SCAN, PBEsol and RPBE it lowers the work of this parting, which isn't the easiest. They span 0.39 eV, or 19% of the largest."}, "notes_on_the_results": {"doubts": ["So its faces are metastable, and the value of a guest that disturbs them is unsure by up to about 0.3 eV."]}}, "structure": {"about": "The lowest form at the boundary, relaxed in r²SCAN, in Å, from the guest outwards. The boundary is normal to z.", "cell": [[8.467, 0.0, 0.0], [4.234, 7.333, 0.0], [0.0, 0.0, 28.918]], "atoms": "Mg 0.00 0.00 0.00; Ir -0.01 0.01 2.48; Al 0.00 0.00 -2.64; Al 2.23 1.29 -0.87; Al -2.23 1.29 -0.87; Al 0.00 -2.58 -0.87; Al 2.21 -1.27 1.33; Al -2.21 -1.27 1.33; Al 0.00 2.56 1.33; Ir 0.00 2.37 -1.70; Ir 2.05 -1.19 -1.70; Ir -2.05 -1.18 -1.70; Al -0.01 -2.42 3.13; Al 2.10 1.22 3.13; Al -2.11 1.22 3.13; Ir 4.23 0.01 -0.09; Ir 2.13 3.66 -0.09; Ir 2.11 1.22 -3.48; Ir 0.00 -2.44 -3.48; Ir -2.11 1.22 -3.48; Ir 2.12 -1.21 4.18; Ir -2.13 -1.21 4.18; Ir -0.01 2.46 4.18; Ir 2.11 -3.66 2.51; Ir -2.12 -3.66 2.52; Ir 4.23 0.01 2.52; Al 2.12 -1.22 -4.28; Al 0.00 2.44 -4.28; Al -2.12 -1.22 -4.28; Al -4.24 -2.45 -0.76; Al -4.23 -0.04 -2.59; Al -2.15 -3.65 -2.59; Al -0.01 0.01 4.98; Al 4.23 2.45 1.26; Ir 0.00 0.00 -5.20; Ir 4.23 2.44 -1.85; Al -4.24 -2.43 3.20; Ir -4.23 -2.44 -3.47; Ir -0.01 -2.43 5.86; Ir 2.11 1.23 5.87; Ir -2.12 1.23 5.87; Ir 4.23 2.45 4.16; Al 2.11 1.22 -6.05; Al 0.00 -2.44 -6.05; Al -2.12 1.22 -6.05; Al 4.23 2.44 -4.34; Al 2.11 -3.66 5.00; Al 4.23 0.02 5.00; Al -2.12 -3.66 5.00; Ir 4.23 0.00 -5.18; Ir 2.12 3.67 -5.18; Al 2.11 -1.21 6.70; Al -2.12 -1.21 6.70; Al -0.01 2.45 6.70; Ir 2.11 -1.22 -6.89; Ir 0.00 2.45 -6.89; Ir -2.12 -1.22 -6.89; Ir 6.34 3.66 -0.09; Ir -0.01 0.01 7.58; Ir -4.24 -2.43 5.88; Al -6.32 -3.65 -2.59; Al -4.24 -2.44 -6.04; Al 0.00 0.00 -7.78; Al 4.23 2.45 6.69; Ir 4.23 2.45 -6.90; Ir 2.11 -3.66 7.59; Ir 4.23 0.01 7.59; Ir -2.12 -3.66 7.59; Al -0.01 -2.44 8.43; Al 2.11 1.23 8.43; Al -2.12 1.23 8.43; Al 4.23 0.00 -7.78; Al 2.11 -3.66 -7.78; Al -2.12 -3.66 -7.78; Ir 2.11 1.22 -8.61; Ir -0.01 -2.44 -8.61; Ir -2.12 1.22 -8.61; Ir 6.35 3.67 -5.18; Ir 2.11 -1.21 9.29; Ir -2.12 -1.21 9.29; Ir -0.01 2.45 9.29; Al -4.24 -2.44 8.44; Al 2.11 -1.22 -9.48; Al -0.01 2.45 -9.48; Al -2.12 -1.22 -9.48; Ir -4.24 -2.44 -8.60; Al -0.01 0.01 10.17; Ir -0.01 0.00 -10.30; Ir 4.23 2.45 9.29; Al 4.23 2.45 -9.48; Al 2.11 -3.66 10.17; Al 4.23 0.01 10.17; Al -2.12 -3.66 10.17; Ir 4.23 0.00 -10.30; Ir 2.11 -3.66 -10.30; Ir -2.12 -3.66 -10.30; Ir -0.01 -2.44 11.00; Ir 2.11 1.23 11.00; Ir -2.12 1.23 11.00; Al -0.01 -2.44 -11.30; Al 2.11 1.23 -11.30; Al -2.12 1.23 -11.30; Ir -4.24 -2.44 11.00; Al 2.11 -1.22 11.88; Al -2.12 -1.22 11.88; Al -0.01 2.45 11.88; Ir 2.11 -1.22 -11.97; Ir -0.01 2.45 -11.97; Ir -2.12 -1.22 -11.97; Al -4.24 -2.44 -11.30; Ir -0.01 0.01 12.69; Al 4.23 2.45 11.87; Ir 4.23 2.45 -11.97; Al -0.01 0.00 -13.26; Ir 4.23 0.01 12.69; Ir 2.11 -3.66 12.69; Ir -2.12 -3.66 12.69; Al -0.01 -2.44 13.70; Al 2.11 1.23 13.70; Al -2.12 1.23 13.70; Al 4.23 0.00 -13.26; Al 2.11 -3.66 -13.26; Al -2.12 -3.66 -13.26; Al -4.24 -2.44 13.70; Ir 2.11 -1.22 14.37; Ir -0.01 2.45 14.37; Ir -2.12 -1.22 14.37; Ir 4.23 2.45 14.37"}, "run_times": ["relaxations with the learned potential PET-MAD, which propose the guest's sites, 3 runs (128 atoms): 41 to 103 s each on 16 vCPUs (AMD EPYC, Intel Xeon).", "r²SCAN relaxation, 8 runs (128 atoms): 139 to 1,442 s each on 8 vCPUs (AMD EPYC, Intel Xeon).", "r²SCAN single point, with a search for lower electronic states, in the DFT code, 2 runs (128 atoms): 34 to 38 s each on one H200.", "r²SCAN single point, with a search for lower electronic states, in the DFT code, 4 runs (128 atoms): 497 to 1,714 s each on 16 vCPUs (AMD EPYC, AMD EPYC 9755, Intel Xeon).", "PBEsol stresses of the perfect crystal, for its lattice, in the DFT code (2 atoms): 8 s on 16 vCPUs (AMD EPYC).", "PBEsol single point, with a search for lower electronic states, in the DFT code, 3 runs (128 atoms): 93 to 245 s each on 16 vCPUs (Intel Xeon, Intel Xeon 6975P-C).", "PBEsol single point, with a search for lower electronic states, in the DFT code, 2 runs (128 atoms): 16 to 23 s each on one H200.", "RPBE stresses of the perfect crystal, for its lattice, in the DFT code (2 atoms): 8 s on 16 vCPUs (AMD EPYC).", "RPBE single point, with a search for lower electronic states, in the DFT code, 3 runs (128 atoms): 63 to 509 s each on 16 vCPUs (AMD EPYC, Intel Xeon).", "RPBE single point, with a search for lower electronic states, in the DFT code, 2 runs (128 atoms): 22 to 29 s each on one H200.", "PBEsol single point, with a search for lower electronic states, in the DFT code, 2 runs (128 atoms): 19 to 21 s each on one H100.", "RPBE single point, with a search for lower electronic states, in the DFT code, 2 runs (128 atoms): 17 to 23 s each on one H100.", "r²SCAN relaxation, 4 runs (128 atoms): 13 to 20 s each on one H100.", "r²SCAN single point, with a search for lower electronic states, in the DFT code, 2 runs (128 atoms): 57 to 68 s each on one H100."]}